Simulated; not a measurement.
{"formula": "Sc2Mg3In", "space_group": "Fmmm", "property": "magnetic ground state among collinear orders", "method": {"name": "r²SCAN", "program": "dft", "known_error": "On metals with no moment on V to Ni or in an f shell in our tests, it told rightly whether a magnet has a net moment or is an antiferromagnet in 4 of 7, gave moments to 7 of 18 that have no magnetic order, and made weak magnets' moments several times too large. Its competing phases and elements may have used any of our builds. Put on one zero, their energies agreed within 0.13 meV per atom in nine of ten, but about one magnetic run in fifty ended in another state."}, "notes": ["The moments are spins alone, and a site's is that within a sphere whose radius is about 0.4 of its atom's shortest bond.", "A label such as Sc1 counts that element's sites, in the structure's order.", "The polarisation is averaged over about 0.1 eV."], "caution": "Some of these results are doubtful; see the notes after them.", "values": {"magnetic_order": "ferromagnetic", "kind_of_order_is_decided_in_this_method": false, "net_moment_μB_per_formula_unit": 0.84, "magnetisation_T": 0.072, "site_moments_μB": {"Sc1": 0.23, "Sc2": 0.26}, "spin_polarisation_at_fermi_level_percent": 5, "list_of_orders": [{"order": "spins opposed in half of the Sc1–Sc2 pairs at 4.94 Å", "energy_meV_per_magnetic_atom": -0.1}, {"order": "parallel spins", "energy_meV_per_magnetic_atom": 0}, {"order": "another order (0.2 μB on only half of the Sc)", "energy_meV_per_magnetic_atom": 1.5}, {"order": "no moments", "energy_meV_per_magnetic_atom": 4.0}]}, "structure": {"cell": {"a": 6.458, "b": 9.914, "c": 17.114}, "sites": [["Sc", "8f", 0.25, 0.25, 0.25], ["Sc", "8g", 0.2477, 0, 0], ["Mg", "8i", 0, 0, 0.3328], ["Mg", "16m", 0, 0.2489, 0.0829], ["In", "8i", 0, 0, 0.1654]], "relaxed_in": "r²SCAN", "starting_structure": "a calculated one from the Alexandria database"}, "ground_state": {"method": "r²SCAN", "program": "dft", "energy_above_hull_meV_per_atom": 58}, "notes_on_the_results": {"notes": ["By their coarse meshes of k-points, the list's energies can be several meV off.", "The magnetic order is undecided, since the lowest states are too close to rank with confidence. One of them has opposed spins and no net moment, and the values are for another. DFT often gives a metal weak moments that the real one lacks, so this one's may not be real.", "This is the lowest state found from 17 collinear starts. The list's distances and energies, per Sc, are from rougher runs with fewer k-points, on the structure relaxed from parallel spins. With the two compared states relaxed and with the full k-points, none of them lies lower."]}}